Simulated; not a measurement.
{"formula": "BaAgZn2", "space_group": "Cmcm", "property": "optical response and colour of a metal", "method": {"name": "r²SCAN", "program": "dft", "known_error": "In our tests on 21 metals, its reflectance near 633 nm missed the measured one by 4 percentage points in the median, but by 19 to 28 in copper, TiN and AuAl₂, and in an earlier test by 38 in VN."}, "notes": ["The spectrum is that of independent particles, without local fields or spin–orbit coupling. The free electrons' damping isn't calculated, but taken as 0.1 eV. The transitions between bands are smeared by 0.1 eV, and their lifetimes, which would smooth peaks and dips, are left out.", "A reflectance is a flat surface's at normal incidence, and the colour is that of its mirror reflection in daylight. They and ε are means over polarisations. The film is free-standing and has that mean ε, and the sunlight is AM1.5G. The sphere is far smaller than the wavelength, and a value for a range is a mean over photon energy. The dip is the lowest clear local minimum from 390 to 750 nm, and its place is only rough.", "r²SCAN puts the filled d bands of Ag too high, so any transitions from them begin too low, in a true metal by some tenths of an eV.", "The lowest plasmon is taken as the first energy at which ε₁ rises through zero with an ε₂ under 2, or under 5 if that zero is sharp. The strongest peak of energy loss can lie far higher."], "structure": {"cell": {"a": 4.289, "b": 11.905, "c": 7.86}, "sites": [["Ba", "4c", 0, 0.0435, 0.25], ["Ag", "4c", 0, 0.7719, 0.25], ["Zn", "8f", 0, 0.3161, 0.0605]], "relaxed_in": "r²SCAN", "starting_structure": "a calculated one from the Alexandria database"}, "values": {"unscreened_plasma_energy_of_free_electrons_eV": 4.13, "least_unscreened_plasma_energy_over_polarisations_eV": 2.83, "polarisation_of_plasmon_and_onset": "along a", "lowest_plasmon_eV": 7.92, "interband_onset_eV": null, "reflectance_percent": {"450 nm": 54, "550 nm": 57, "633 nm": 59, "650 nm": 60}, "permittivity_at_633_nm": {"ε1": -6.8, "ε2": 13}, "dip_in_reflectance": {"wavelength_nm": 470, "reflectance_percent": 53}, "interband_ε2": {"0.5 eV": 68, "0.75 eV": 41, "1 eV": 33, "1.25 eV": 26, "1.5 eV": 19, "2 eV": 13, "3 eV": 9.7, "5 eV": 2.3}, "plasmonic_quality_−ε1/ε2_at_633_nm": 0.51, "colour_CIELAB": {"L*": 80, "a*": 1, "b*": 2, "C*": 3}, "sunlight_absorbed_by_an_opaque_piece_percent": 36, "daylight_through_a_10_nm_film_percent": 33, "width_of_hyperbolic_range_eV": 0.0, "absorption_of_a_small_sphere_in_water_um2_per_um3": {"400 to 700 nm": 22, "700 to 1350 nm": 5.7}, "mean_interband_ε2_from_800_to_2500_nm": 35}, "ground_state": {"method": "r²SCAN", "program": "dft", "energy_above_hull_meV_per_atom": 74, "magnetic_order": "none"}, "notes_on_the_results": {"notes": ["The free electrons' plasma energy is 4.13 eV (4.8 along a, 2.8 along b and 4.5 along c). The plasmon is given for light polarised along a, where the crystal conducts best. With the transitions between bands, the lowest plasmon lies at 7.92 eV, where that polarisation's ε₁ rises through zero and ε₂, with the free electrons' part, is 1.3. By axis, the lowest plasmons are: 7.92 eV along a, none under 8 eV (a zero at 5.11 eV is too damped) along b and none under 8 eV along c.", "Up to 8 eV, the mean ε₂ of the transitions between bands has a local peak of 3.0 at 6.0 eV. For light polarised along a, the ε₂ of the transitions between bands is already over 1 at 0.3 eV, the lowest energy that is looked at, so no onset is given. A clear window, in which it stays under 1 just above the plasmon, is looked for only where the plasmon lies under 5 eV.", "At 633 nm, by axis, ε is −12 + 13i along a, −5.7 + 13i along b and −2.8 + 13i along c. Depending on the polarisation, it reflects 69% along a, 57% along b and 52% along c, a contrast of 17 points.", "Between 0.5 and 5 eV, a small sphere of it in water absorbs with its most prominent peak at 4.56 eV, where its cross-section for each volume is 156 μm² per μm³ and ε is −2.9 + 2.4i for the polarisation that absorbs most. The sphere's plasmon needs ε₁ near −3.5 and a small ε₂.", "From 5.12 eV to 6.08 eV, ε₁ is negative for one polarisation and positive for another, and that is the widest of several such stretches. But to count as hyperbolic it has to be larger in size than ε₂ in both, and no such range is 0.05 eV wide. Within that stretch it comes nearest at 5.72 eV, where ε is −1.3 + 2.5i along a, 0.87 + 3.3i along b and −1.5 + 2.6i along c."]}, "run_times": {"this_property": ["r²SCAN single point with independent-particle optics (8 atoms, 288 k-points, 144-point k-mesh for the optics, 121 bands, k·p interpolation between the k-points): 2.5 min on 4 vCPUs (Intel Xeon)."]}}